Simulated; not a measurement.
{"formula": "Mg2IrAu", "space_group": "P4/mmm", "property": "Mössbauer parameters", "of": {"nucleus": "193Ir"}, "method": {"name": "r²SCAN", "program": "dft", "known_error": "These runs use's own PAW data, which differ from the ground state's."}, "notes": ["Spin–orbit coupling is left out, which can move the gradients at and beside Ir and Au. In our tests it moved some heavy elements' by next to nothing, and Bi's in Bi₂Se₃ by over half."], "caution": "The crystal's structure or ground state is in some doubt; see the notes after the results.", "values": {"sites": {"Ir": {"isomer_shift_mm_per_s": -0.49, "quadrupole_splitting_mm_per_s": 0.58, "Vzz_1e21_V_per_m2": 3.77, "asymmetry": 0, "Vzz_axis": "along c"}}}, "structure": {"cell": {"a": 3.234, "c": 6.068}, "sites": [["Mg", "2g", 0, 0, 0.2337], ["Ir", "1c", 0.5, 0.5, 0], ["Au", "1d", 0.5, 0.5, 0.5]], "relaxed_in": "r²SCAN", "starting_structure": "a calculated one from the Alexandria database"}, "ground_state": {"method": "r²SCAN", "program": "dft", "energy_above_hull_meV_per_atom": 0, "magnetic_order": "none"}, "notes_on_the_results": {"notes": ["The parameters are for atoms at rest. Velocities are for the γ ray of 73 keV. The splitting has the sign of eQVzz, for the ground level's tabulated quadrupole moment Q of +751 mb (Stone, IAEA, INDC(NDS)-0833, 2021).", "By Löwdin's projections in the DFT code, Ir's d orbitals hold 8.64 electrons, and dxy + dx²−y² − (dxz + dyz)/2 − dz² is −0.01, with z along the axis of Vzz. These counts move charge from anions to cations, so they compare only between sites with like neighbours, and to about 0.03 electron. A positive imbalance makes Vzz more positive, but uneven p orbitals, which aren't counted, often outweigh it.", "The isomer shift is against Ir metal, from the density at the nucleus by a straight line that is fitted to the measured shifts of 7 sites. So few sites make the known error itself unsure, and five of them are complex ions, which we calculated in salts of our own choice.", "The remaining notes are on the crystal's structure and ground state.", "Learned potentials relaxed some other structures of this formula and put them higher, and DFT didn't calculate them, so one may still be lower."]}, "run_times": {"this_property": ["r²SCAN single point with electric field gradients (4 atoms, 16,250 k-points): 91 s on 4 vCPUs (Intel Xeon).", "r²SCAN single point with electric field gradients on a coarser k-mesh as a check (4 atoms, 6,084 k-points): 28 s on 4 vCPUs (Intel Xeon).", "r²SCAN single point (4 atoms, 3,388 k-points): 18 s on 4 vCPUs (AMD EPYC).", "Together these used 9.1 vCPU-minutes."]}}